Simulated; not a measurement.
{"formula": "C7H5ClO3", "space_group": "P2_1/c", "property": "refractive index and optical absorption", "method": {"name": "r²SCAN+rVV10 by independent particles, moved to HSE06's gap, without excitons, local fields, phonons or spin–orbit coupling", "program": "dft", "known_error": "In our tests on three crystals of molecules or rare-gas atoms the refractive index was 6 to 9% too high, partly because their relaxed cells are denser than the measured ones."}, "notes": ["Local fields, which are strong in a molecule or a molecular ion, would lower the index most along its bonds, and can halve the birefringence, though they hardly changed a carbonate's.", "The onsets rest on HSE06's gap, which is too narrow in such crystals, and leave out excitons, which lower a real edge and so take back much of that error, or reverse it. In our two tests, that gap lay 0.3 and 0.4 eV above the measured edge of absorption.", "Coordinates of k are in the reciprocal axes of the conventional cell.", "The remaining notes are on the crystal's structure and ground state.", "In a crystal of molecules, the gap in r²SCAN+rVV10 was typically 35 to 45% narrower than by G₀W₀ in our tests."], "values": {"refractive_index_at_long_wavelengths": 1.83, "electronic_permittivity": 3.33, "refractive_index_at_589_nm": 1.89, "refractive_index_at_589_nm_by_polarisation": {"at 19° from a": 1.62, "at 24° from c": 1.95, "along b": 2.08}, "birefringence_at_long_wavelengths": 0.4, "birefringence_at_589_nm": 0.461, "abbe_number": 16, "onset_of_direct_absorption_at_1_per_μm_eV": 3.68, "onset_above_band_gap_eV": 0.06, "onset_of_direct_absorption_at_10_per_μm_eV": 3.71, "direct_absorption_at_589_nm_per_μm": 0, "efficiency_of_an_ideal_solar_cell_0.5_μm_thick_by_direct_absorption_percent": 0.6}, "structure": {"cell": {"a": 3.639, "b": 14.451, "c": 12.592, "beta": 95.91}, "sites": [["C", "4e", 0.028, 0.2283, 0.0104], ["C", "4e", 0.0543, 0.2, 0.4365], ["C", "4e", 0.0864, 0.7141, 0.1714], ["C", "4e", 0.131, 0.6447, 0.5197], ["C", "4e", 0.2467, 0.7011, 0.7025], ["C", "4e", 0.2349, 0.1133, 0.4679], ["C", "4e", 0.2644, 0.6325, 0.6267], ["H", "4e", 0.0604, 0.0956, 0.2879], ["H", "4e", 0.1366, 0.2388, 0.0928], ["H", "4e", 0.1507, 0.5896, 0.4625], ["H", "4e", 0.3518, 0.69, 0.7851], ["H", "4e", 0.4942, 0.0442, 0.5801], ["O", "4e", 0.0692, 0.6494, 0.2468], ["O", "4e", 0.2679, 0.0497, 0.4022], ["O", "4e", 0.3634, 0.1052, 0.5688], ["Cl", "4e", 0.4559, 0.5268, 0.6663]], "relaxed_in": "r²SCAN+rVV10", "starting_structure": "a measured one from the Crystallography Open Database"}, "ground_state": {"method": "r²SCAN+rVV10", "program": "dft", "energy_above_hull_meV_per_atom": 192, "magnetic_order": "none"}, "notes_on_the_results": {"notes": ["Every transition is moved up by 0.74 eV, which makes the least direct gap 3.68 eV, as in HSE06. The band gap in HSE06 is 3.61 eV, and without phonons nothing is absorbed between the two.", "The transition across r²SCAN+rVV10's least direct gap, at a point near k = (0, 0.33, 0), is weak: its Kane energy 2|p|²/m is 0.51 eV, as a mean over polarisations. Several states lie at each end, and the Kane energy is summed over those at one end. The first transition at that point whose mean Kane energy is 1 eV or more lies 0.20 eV higher. But absorption is strong just above that gap, so the transition across the least direct gap doesn't describe the edge.", "Some polarisation reaches 1 per μm at 3.68 eV, and at 4.30 eV all of them do, a spread of 0.63 eV. The first polarisation lies at 43° from c and the last at 22° from a, 75° apart.", "Up to 11 eV, the mean ε₂, smoothed by 0.1 eV, has peaks of 6.5 at 4.8 eV, 2.2 at 5.8 eV, 3.1 at 6.3 eV and 1.3 at 9.4 eV."]}, "run_times": {"this_property": ["HSE06 single point with band energies (64 atoms, 20 k-points, bands at 7 k-points): 69 s on 32 vCPUs (Intel Xeon).", "r²SCAN+rVV10 single point with independent-particle optics (64 atoms, 24 k-points, 12-point k-mesh for the optics, 273 bands, k·p interpolation between the k-points): 42 s on 16 vCPUs (AMD EPYC).", "r²SCAN+rVV10 single point with independent-particle optics (64 atoms, 24 k-points, 1 k-point for the optics, 91 empty bands): 23 s on 16 vCPUs (AMD EPYC).", "Together these used 54 vCPU-minutes."]}}